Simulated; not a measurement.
{"formula": "Sr6P2NBr3", "space_group": "C2/m", "property": "refractive index and optical absorption", "method": {"name": "r²SCAN+rVV10 by independent particles, moved to HSE06's gap, without excitons, local fields, phonons or spin–orbit coupling", "program": "dft", "known_error": "In our tests on 54 crystals with direct gaps over 1.2 eV, it missed the refractive index measured below the gap by 3% on average, while Abbe numbers were about a quarter too high, and absorption near the edge was often only half the measured."}, "notes": ["The onsets share the error of HSE06's gap. In our tests on 150 semiconductors to which it gave 1 to 4 eV, HSE06 missed the measured gap by 0.3 eV on average, and was up to about 1 eV too narrow in ionic ones.", "Coordinates of k are in the reciprocal axes of the conventional cell.", "The remaining notes are on the crystal's structure and ground state.", "The gap in r²SCAN+rVV10 is typically 20 to 30% too narrow, by our tests."], "structure": {"cell": {"a": 7.399, "b": 12.815, "c": 7.732, "beta": 108.62}, "sites": [["Sr", "4i", 0.2379, 0, 0.8019], ["Sr", "8j", 0.2188, 0.1523, 0.1995], ["P", "4g", 0, 0.3331, 0], ["N", "2a", 0, 0, 0], ["Br", "2d", 0, 0.5, 0.5], ["Br", "4h", 0, 0.1672, 0.5]], "relaxed_in": "r²SCAN+rVV10", "starting_structure": "a calculated one from the Alexandria database"}, "values": {"refractive_index_at_long_wavelengths": 2.22, "electronic_permittivity": 4.93, "refractive_index_at_589_nm": 2.43, "refractive_index_at_589_nm_by_polarisation": {"perpendicular to the ab plane": 2.38, "along b": 2.45, "along a": 2.45}, "birefringence_at_long_wavelengths": 0.024, "birefringence_at_589_nm": 0.071, "abbe_number": null, "onset_of_direct_absorption_at_1_per_μm_eV": 2.52, "onset_above_band_gap_eV": 0.17, "onset_of_direct_absorption_at_10_per_μm_eV": 2.85, "direct_absorption_at_589_nm_per_μm": 0, "efficiency_of_an_ideal_solar_cell_0.5_μm_thick_by_direct_absorption_percent": 11.6}, "ground_state": {"method": "r²SCAN+rVV10", "program": "dft", "energy_above_hull_meV_per_atom": 27, "magnetic_order": "none"}, "notes_on_the_results": {"notes": ["Every transition is moved up by 0.50 eV, which makes the least direct gap 2.42 eV, as in HSE06. The band gap in HSE06 is 2.35 eV, and without phonons nothing is absorbed between the two.", "The transition across r²SCAN+rVV10's least direct gap, at the zone-boundary point k = (0, 1, 0), is forbidden or nearly so: its Kane energy 2|p|²/m is under 0.01 eV. The first transition at that point whose mean Kane energy is 1 eV or more lies 2.20 eV higher.", "Some polarisation reaches 1 per μm at 2.50 eV, and at 2.61 eV all of them do, a spread of 0.11 eV. The first polarisation lies at 3° from a and the last perpendicular to the ab plane, 89° apart.", "Up to 9 eV, the mean ε₂, smoothed by 0.1 eV, has peaks of 5.4 at 4.5 eV, 4.4 at 5.8 eV and 4.6 at 8.2 eV.", "The mean index rises by 0.3205 from 656 to 486 nm, for an Abbe number of 4.5, which doesn't count, since the crystal absorbs at or near those wavelengths.", "Sunlight (AM1.5G) offers 8.3 mA/cm² above the band gap of 2.35 eV, of which a film 500 nm thick on a mirror, with no reflection at its front, absorbs 6.2 by direct transitions. With only the radiative loss of a perfect absorber with that gap, a film's efficiency would be 11.6%."]}, "run_times": {"this_property": ["HSE06 single point with band energies (12 atoms, 3×3×3 k-mesh, bands at 7 k-points): 43 s on 16 vCPUs (Intel Xeon).", "r²SCAN+rVV10 single point with independent-particle optics (12 atoms, 60 k-points, 30-point k-mesh for the optics, 140 bands, k·p interpolation between the k-points): 1.7 min on 4 vCPUs (Intel Xeon).", "r²SCAN+rVV10 single point with independent-particle optics (12 atoms, 60 k-points, 1 k-point for the optics, 53 empty bands): 54 s on 4 vCPUs (Intel Xeon).", "Together these used 22 vCPU-minutes."]}}